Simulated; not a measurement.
{"formula": "Cs2Hg3I8", "space_group": "Cm", "property": "relaxed structure and ground state", "method": {"name": "r²SCAN", "program": "dft", "spin_orbit_shift_from": {"band gap": "r²SCAN+SOC", "formation energy": "r²SCAN+SOC"}, "in_general": "The crystal is relaxed with density functional theory in a plane-wave PAW code, using r²SCAN, a meta-GGA functional, with spin. DFT starts from a learned potential's guess (PET-MAD or PET-OMat) where that lies near the starting structure, and from the starting structure too where the guess goes far. A few collinear magnetic orders are tried wherever a moment survives, and the relaxation keeps the starting symmetry unless such an order lowers it. All this is at 0 K, for perfectly ordered crystals, without zero-point energy, spin–orbit coupling, a Hubbard U or long-range dispersion forces."}, "values": {"volume_Å3_per_atom": 48.23, "density_g_per_cm3": 4.99, "formation_energy_eV_per_atom": -0.83, "cohesive_energy_eV_per_atom": 1.81, "band_gap_eV": 2.13, "least_direct_gap_eV": 2.13, "formation_energy_with_spin_orbit_eV_per_atom": -0.828, "band_gap_with_spin_orbit_eV": 1.87, "magnetic_order": "none"}, "structure": {"cell": {"a": 7.516, "b": 22.346, "c": 7.921, "beta": 109.52}, "sites": [["Cs", "4b", 0, 0.1337, 0], ["Hg", "2a", 0.197, 0, 0.5277], ["Hg", "4b", 0.3554, 0.1919, 0.6279], ["I", "2a", 0.2853, 0, 0.8897], ["I", "2a", 0.8634, 0, 0.2525], ["I", "4b", 0.0011, 0.3087, 0.9951], ["I", "4b", 0.4459, 0.3054, 0.4936], ["I", "4b", 0.4438, 0.0951, 0.4451]], "relaxed_in": "r²SCAN", "starting_structure": "a calculated one from the Materials Project", "before_relaxation": {"space_group": "Cm", "cell": {"a": 7.494, "b": 22.362, "c": 7.89, "beta": 109.2}, "sites": [["Cs", "4b", 0, 0.1328, 0], ["Hg", "2a", 0.2146, 0, 0.5385], ["Hg", "4b", 0.3611, 0.1924, 0.6295], ["I", "2a", 0.3013, 0, 0.9017], ["I", "2a", 0.8767, 0, 0.2675], ["I", "4b", 0.0023, 0.3075, 0.9974], ["I", "4b", 0.451, 0.306, 0.4931], ["I", "4b", 0.4538, 0.0957, 0.4472]]}}, "notes_on_the_results": {"notes": ["Relaxed Cs₂Hg₃I₈: space group Cm, 13 atoms in the primitive cell, 48.23 Å³ per atom, 4.99 g/cm³", "Neighbours: Cs has 8 I at 3.91 to 4.29 Å [1 more I at 5.03 Å]. Hg1 has 4 I (2 at 2.72 and 2 at 3.03 Å) [HgI₄, with angles of 89, 106, 107 and 133°]. Hg2 has 4 I at 2.74 to 2.92 Å [HgI₄ tetrahedron, angles 101 to 118°]. I1 and I2 have 1 Hg at 2.72 Å and 2 Cs at 3.92 to 3.94 Å. I3 has 1 Hg at 2.74 Å and 3 Cs (1 at 3.91, 1 at 3.95 and 1 at 3.99 Å). I4 has 2 Hg at 2.90 and 2.92 Å (103° apart) and 2 Cs at 4.13 and 4.29 Å. I5 has 2 Hg at 2.80 and 3.03 Å (99° apart) and 1 Cs at 4.05 Å.", "Formation energy: −0.830 eV per atom, from bcc Cs (space group Im-3m), solid Hg (space group R-3m) and solid I₂ (space group Cmce).", "Magnetism: no moments survive from a start with parallel spins.", "Band gap (r²SCAN): 2.13 eV, direct, at Γ.", "Band gap in r²SCAN, with spin–orbit coupling: 1.87 eV, against 2.13 eV without it. With it the gap is direct, or nearly so.", "In r²SCAN the coupling raises the formation energy by 0.002 eV per atom, to −0.828."]}, "run_times": {"this_calculation": ["r²SCAN single point, 2 runs (13 atoms): 16 s (12 k-points) and 56 s (15 k-points, spin-polarised) on 4 vCPUs (Intel Xeon).", "r²SCAN relaxation, 2 runs (13 atoms): 15 s (15 k-points, 7 steps) and 24 s (60 k-points, 2 steps) on 16 vCPUs.", "r²SCAN single point with band energies (13 atoms, 15 k-points, bands at 64 k-points): 31 s on 16 vCPUs (Intel Xeon).", "r²SCAN single point with band energies (13 atoms, 15 k-points, bands at 5 k-points): 19 s on 4 vCPUs (Intel Xeon).", "r²SCAN+SOC single point with band energies, 2 runs (13 atoms, 12 k-points): 53 s (bands at 10 k-points) and 1.7 min (with a search for the band edges over many further k-points) on 16 vCPUs (Intel Xeon).", "Together these used 66 vCPU-minutes."]}}